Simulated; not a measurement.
{"reaction": "AlF3(NCMe) → AlF3 + MeCN", "what": "Loss of NCMe from (acetonitrile)trifluoroaluminium as a neutral molecule, in the gas", "ligands": {"NCMe": "acetonitrile"}, "about": "Each species is calculated as one uncharged molecule in vacuum, in its lowest form found, whatever its form in a real solid, liquid or vapour. Molecules are chosen to fill series, and some have never been made.", "series": ["Loss of NCMe from MF3(NCMe) as a neutral molecule, in the gas", "Loss of L from AlF3L as a neutral molecule, in the gas", "Loss of NCMe from Al(NCMe)Z3 as a neutral molecule, in the gas"], "method": {"program": "The DFT code, in Gaussian basis sets, with all electrons and scalar relativity (X2C).", "structures": "Shapes, conformers and spins were searched with the learned potential OrbMol-v2. The lowest few of each spin were then relaxed in PBE0-D3(BJ), which also gave the harmonic vibrations. That used x2c-TZVPPall on C and H, and the energies' basis on other atoms.", "energies": "Single points on those structures, each with a search for lower electronic states, in x2c-TZVPPall (quadruple zeta from K on) with added diffuse functions, and with no counterpoise correction. Open shells are unrestricted, and so is a singlet where that lowers it. Each species has the spin that is lowest in ωB97M-V, which is the main method. ωB97M(2) is a double hybrid.", "CCSD(T)": "On restricted Hartree–Fock orbitals, in x2c-TZVPPall, plus MP2's change on going to x2c-QZVPPall with added diffuse functions. Hf to Hg instead have cc-pwCVTZ-PP and cc-pwCVQZ-PP, with core potentials. The valence is correlated, with any shells just under it, and the rest is frozen. It isn't extrapolated to a complete basis.", "thermal_terms": "An ideal gas at 1 bar, of rigid rotors with PBE0-D3(BJ)'s unscaled harmonic vibrations. The entropy of modes under about 100 cm⁻¹ is damped by Grimme's formula. Only one conformer counts, so entropies and free energies of floppy molecules are rough. All the methods share these terms, and the spin–orbit shift.", "charges_and_bond_orders": "Intrinsic charges and spin populations come from the DFT code's own form of intrinsic atomic orbitals, and bond orders are Wiberg–Mayer indices in similar orbitals.", "spin_orbit_coupling": "Only degenerate radicals' first-order lowering is counted, from their PBE0 orbitals, or for a free atom from the DFT code's built-in PBE atom."}, "check_against_measurements": "On 25 measured binding enthalpies of neutral ligands (mostly CO on transition metals, and amines and ethers on group 13), ωB97M-V is off by a mean of 13 kJ/mol (12%), and misses the marks that were set beforehand. Its changes between like molecules are 52% off, and 23 of the 27 clear ones have the right sign. The other methods' mean errors are PBE0-D3(BJ) 14% (a miss), r²SCAN-D4 17% (a miss), ωB97M(2) 27% (a miss), CCSD(T) 9.9% on 18. CCSD(T)'s leaves out 2 cases with a free Cu atom or opposed spins, withheld by a rule made after this check showed that such values can be far off.", "check_of_the_search": "Of 139 random reactions that were searched again, with 2.5 times the effort and other random starts, 0 of 263 species and 2 of 32 saddles came out over 4 kJ/mol lower. The largest fall in a barrier was 41 kJ/mol (13%). The reaction enthalpies moved by a mean of 0.1 kJ/mol (0.04%). That leaves out 1 whose repeat hadn't ended.", "products_less_reactants": {"enthalpy_at_298_K_kJ_per_mol": {"ωB97M-V": 128.8, "PBE0-D3(BJ)": 132.0, "r²SCAN-D4": 135.4, "ωB97M(2)": 127.7, "CCSD(T)": 127.5}, "agreement": "The 5 values agree on its sign. They span 8 kJ/mol, or 6% of ωB97M-V's.", "its_parts_kJ_per_mol": {"ωB97M-V electronic energy": 134.7, "spin–orbit shift": 0.0, "PBE0-D3(BJ) zero-point energy": -5.3, "heating to 298 K": -0.6}, "PBE0-D3(BJ)_entropy_at_298_K_J_per_mol_K": 136, "ωB97M-V_Gibbs_energy_at_1_bar_kJ_per_mol": {"298 K": 88, "500 K": 59, "700 K": 30}, "D3(BJ)_dispersion's_part_of_PBE0's_value_kJ_per_mol": 5.3}, "the_broken_bond_in_PBE0-D3(BJ)": {"ligand": "NCMe", "distances_Å": {"Al–N": 1.975}, "bond_order": 0.42, "relaxed_force_constant_N_per_m": 137, "ligand's_intrinsic_charge_e": 0.26, "ligand's_Bader_charge_e": 0.04, "electronic_energy_to_part_the_unrelaxed_fragments_kJ_per_mol": 168, "their_relaxation_afterwards_kJ_per_mol": {"the rest": -29, "the ligand": -1}}, "ceilings_on_the_rate": {"method": "A rough ceiling, as no path was searched: the equilibrium constant, times the rate at which the two products would rejoin if every collision of hard spheres 5 Å across did so, and at most kT/h. A barrier to rejoining, a change of spin or the need to line up makes the real rate lower, perhaps by powers of ten. It's the forward rate alone, in the high-pressure limit, so a small molecule at a reactor's pressure can be far slower, and a surface far faster. The rates aren't checked against measurements, and an error of 10 kJ/mol changes one 8-fold at 300 °C. The methods share their entropies, whose error can be tenfold too, and isn't in the spread.", "200 °C": {"log10_of_the_rate_per_s": {"ωB97M-V": 2.9, "PBE0-D3(BJ)": 2.6, "r²SCAN-D4": 2.2, "ωB97M(2)": 3.1, "CCSD(T)": 3.1}, "spread_across_methods_in_powers_of_ten": 0.9, "in_ωB97M-V": {"set_by": "the products' parting", "ΔH_kJ_per_mol": 126, "log10_of_the_prefactor_of_exp(−ΔH/RT)_per_s": 16.9}}, "300 °C": {"log10_of_the_rate_per_s": {"ωB97M-V": 5.4, "PBE0-D3(BJ)": 5.1, "r²SCAN-D4": 4.8, "ωB97M(2)": 5.5, "CCSD(T)": 5.6}, "spread_across_methods_in_powers_of_ten": 0.7, "in_ωB97M-V": {"set_by": "the products' parting", "ΔH_kJ_per_mol": 125, "log10_of_the_prefactor_of_exp(−ΔH/RT)_per_s": 16.8}}, "400 °C": {"log10_of_the_rate_per_s": {"ωB97M-V": 7.2, "PBE0-D3(BJ)": 6.9, "r²SCAN-D4": 6.7, "ωB97M(2)": 7.3, "CCSD(T)": 7.3}, "spread_across_methods_in_powers_of_ten": 0.6, "in_ωB97M-V": {"set_by": "the products' parting", "ΔH_kJ_per_mol": 123, "log10_of_the_prefactor_of_exp(−ΔH/RT)_per_s": 16.7}}}, "species": [{"species": "AlF3(NCMe)", "name": "(acetonitrile)trifluoroaluminium", "formula": "C2H3AlF3N", "spin": "singlet", "starts_relaxed": {"by the learned potential": 40, "by DFT, until clearly higher": 1}, "in_PBE0-D3(BJ)": {"bonds_to_the_centre": [{"ligand": "F", "count": 3, "distances_Å": {"Al–F": 1.653}, "bond_order": 0.6, "relaxed_force_constant_N_per_m": 439, "ligand's_intrinsic_charge_e": -0.63}, {"ligand": "NCMe", "count": 1, "distances_Å": {"Al–N": 1.975}, "bond_order": 0.42, "relaxed_force_constant_N_per_m": 137, "ligand's_intrinsic_charge_e": 0.26}], "angles_degrees": {"F–Al–F": [117], "F–Al–N": [101]}, "centre's_charge_e": {"intrinsic": 1.63, "Bader": 2.58}, "dipole_moment_D": 9.87, "highest_filled_level_eV": -10.06, "orbital_gap_eV": 8.71, "zero_point_energy_kJ_per_mol": 144.8, "entropy_at_298_K_J_per_mol_K": 384, "strongest_harmonic_infrared_bands_[cm⁻¹,km/mol]": [[266, 51], [398, 190], [675, 66], [884, 364], [2462, 131]], "atoms_Å": "Al 0.000 0.000 0.000; F 1.151 0.933 -0.733; F -0.202 0.215 1.626; F -1.361 -0.322 -0.881; C 2.043 -4.071 -0.074; C 1.397 -2.785 -0.049; N 0.885 -1.766 -0.030; H 2.237 -4.401 0.948; H 2.985 -3.994 -0.616; H 1.395 -4.793 -0.572"}}, {"species": "AlF3", "name": "aluminium trifluoride", "formula": "AlF3", "spin": "singlet", "starts_relaxed": {"by the learned potential": 16, "by DFT, until clearly higher": 3}, "in_PBE0-D3(BJ)": {"bonds_to_the_centre": [{"ligand": "F", "count": 3, "distances_Å": {"Al–F": 1.629}, "bond_order": 0.67, "relaxed_force_constant_N_per_m": 509, "ligand's_intrinsic_charge_e": -0.6}], "angles_degrees": {"F–Al–F": [120]}, "centre's_charge_e": {"intrinsic": 1.81, "Bader": 2.57}, "dipole_moment_D": 0.0, "highest_filled_level_eV": -11.77, "orbital_gap_eV": 10.07, "zero_point_energy_kJ_per_mol": 20.3, "entropy_at_298_K_J_per_mol_K": 278, "strongest_harmonic_infrared_bands_[cm⁻¹,km/mol]": [[246, 67], [298, 140], [957, 382]], "atoms_Å": "Al 0.000 0.000 0.000; F 0.322 0.973 -1.266; F 1.155 -0.307 1.106; F -1.477 -0.667 0.160"}}, {"species": "MeCN", "name": "acetonitrile", "formula": "C2H3N", "smiles": "CC#N", "spin": "singlet"}], "run_times": ["search over shapes, conformers and spins, with the learned potential OrbMol-v2, 3 runs (4 to 10 atoms): 12 to 36 s each on 4 vCPUs (AMD EPYC, Intel Xeon).", "PBE0-D3(BJ) relaxations and vibrations, in the DFT code, 3 runs (4 to 10 atoms): 22 to 101 s each on 4 vCPUs (AMD EPYC).", "single points in four functionals, with PBE0's charges and bond orders, in the DFT code, 3 runs (4 to 10 atoms): 12 to 57 s each on 4 vCPUs (AMD EPYC).", "CCSD(T) in a triple-zeta basis, and MP2 in a quadruple-zeta one, in the DFT code (10 atoms): 43 s on 16 vCPUs (AMD EPYC).", "CCSD(T) in a triple-zeta basis, and MP2 in a quadruple-zeta one, in the DFT code, 2 runs (4 to 6 atoms): 6 to 7 s each on 4 vCPUs (AMD EPYC).", "PBE0-D3(BJ) single points of the two unrelaxed fragments, in the DFT code (4 atoms): 7 s on 4 vCPUs (AMD EPYC)."]}